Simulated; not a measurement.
{"formula": "LaTaO4", "space_group": "P2_1/c", "property": "a calculation that gave no result", "of": {"calculation": "band gap's change with temperature"}, "method": {"name": "the non-adiabatic theory of Allen, Heine and Cardona, with r²SCAN's electrons and harmonic phonons from displaced atoms in a supercell", "program": "VASP 6.6.1, and our DFT code for the ground state and the response to a field"}, "notes": ["The remaining notes are on the crystal's structure and ground state.", "In a wide-gap oxide of Ti, V, Nb, Ta, Mo or W, the gap in r²SCAN is typically 0 to 15% below the measured edge of absorption, by our tests."], "structure": {"cell": {"a": 7.67, "b": 5.576, "c": 7.822, "beta": 101.4}, "sites": [["La", "4e", 0.1552, 0.2275, 0.4027], ["Ta", "4e", 0.3329, 0.7344, 0.197], ["O", "4e", 0.1183, 0.5171, 0.1686], ["O", "4e", 0.1649, -0.01, 0.1368], ["O", "4e", 0.332, 0.6662, 0.9479], ["O", "4e", 0.4474, 0.083, 0.7894]], "relaxed_in": "r²SCAN", "starting_structure": "a measured one from the Crystallography Open Database"}, "ground_state": {"method": "r²SCAN", "program": "our DFT code", "energy_above_hull_meV_per_atom": 0, "magnetic_order": "none"}, "notes_on_the_results": {"notes": ["In VASP's runs for the vibrations, its electrons didn't reach self-consistency within our tolerance and number of steps."]}, "run_times": {"this_calculation": ["Our DFT code, r²SCAN single point (24 atoms, 32 k-points): 9 s on 4 vCPUs (AMD EPYC 9R45).", "Our DFT code, r²SCAN DFPT permittivity and Born charges with their ground state (24 atoms, 32 k-points, further k-points of its own for the field's response): 34 s on 16 vCPUs (AMD EPYC).", "The learned potential PET-MAD, relaxation, and quasi-harmonic phonons in supercells (24-atom unit cell): 4.6 min on 16 vCPUs (AMD EPYC).", "The learned potential PET-OMat, relaxation, and quasi-harmonic phonons in supercells (24-atom unit cell): 3.3 min on 16 vCPUs (AMD EPYC)."]}}